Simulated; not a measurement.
{"formula": "Rb3BaMg2Cl9", "space_group": "P-3m1", "property": "refractive index and optical absorption", "method": {"name": "r²SCAN+rVV10 by independent particles, moved to HSE06's gap, without excitons, local fields, phonons or spin–orbit coupling", "program": "dft", "known_error": "In our tests on 54 crystals with direct gaps over 1.2 eV, it missed the refractive index measured below the gap by 3% on average, while Abbe numbers were about a quarter too high, and absorption near the edge was often only half the measured."}, "notes": ["The onsets rest on HSE06's gap, which is too narrow in such halides, and leave out excitons, which lower a real edge and so take back part of that error. In our tests on five, that gap lay from 1.5 eV under the measured edge of absorption to 0.3 above it.", "The remaining notes are on the crystal's structure and ground state.", "The gap of a halide in r²SCAN+rVV10 is typically 25 to 35% too narrow, by our tests."], "values": {"refractive_index_at_long_wavelengths": 1.63, "electronic_permittivity": 2.66, "refractive_index_at_589_nm": 1.65, "refractive_index_at_589_nm_by_polarisation": {"across c": 1.64, "along c": 1.66}, "birefringence_at_long_wavelengths": 0.019, "birefringence_at_589_nm": 0.021, "abbe_number": 49, "onset_of_direct_absorption_at_1_per_μm_eV": 6.36, "onset_above_band_gap_eV": 0.4, "onset_of_direct_absorption_at_10_per_μm_eV": 7.19, "direct_absorption_at_589_nm_per_μm": 0, "efficiency_of_an_ideal_solar_cell_0.5_μm_thick_by_direct_absorption_percent": 0.0}, "structure": {"cell": {"a": 7.229, "c": 9.786}, "sites": [["Rb", "1a", 0, 0, 0], ["Rb", "2d", "1/3", "2/3", 0.2698], ["Ba", "1b", 0, 0, 0.5], ["Mg", "2d", "1/3", "2/3", 0.8499], ["Cl", "3e", 0.5, 0, 0], ["Cl", "6i", 0.1729, 0.8271, 0.7075]], "relaxed_in": "r²SCAN+rVV10", "starting_structure": "a calculated one from the Alexandria database"}, "ground_state": {"method": "r²SCAN+rVV10", "program": "dft", "energy_above_hull_meV_per_atom": 67, "magnetic_order": "none"}, "notes_on_the_results": {"notes": ["Every transition is moved up by 0.76 eV, which makes the least direct gap 6.01 eV, as in HSE06. The band gap in HSE06 is 5.96 eV, and without phonons nothing is absorbed between the two.", "The transition across r²SCAN+rVV10's least direct gap, at Γ, is weak: its Kane energy 2|p|²/m is 0.12 eV, as a mean over polarisations (0.18 across c and 0.00 along c). That is summed over the 3 transitions within about 0.03 eV of the lowest. The first transition at that point whose mean Kane energy is 1 eV or more lies 0.30 eV higher.", "Direct absorption that is under 1 per μm, but can still matter in a thick piece, begins at the least direct gap of 6.01 eV.", "The polarisations' onsets lie close together: their spread, from where one reaches 1 per μm to where all do, is 0.08 eV.", "Up to 13 eV, the mean ε₂, smoothed by 0.1 eV, has a peak of 4.4 at 9.8 eV."]}, "run_times": {"this_property": ["HSE06 single point with band energies (15 atoms, 18 k-points, bands at 2 k-points): 36 s on 16 vCPUs (Intel Xeon).", "r²SCAN+rVV10 single point with independent-particle optics (15 atoms, 48 k-points, 143 bands, k·p interpolation between the k-points): 2.2 min on 4 vCPUs (Intel Xeon).", "r²SCAN+rVV10 single point with independent-particle optics (15 atoms, 48 k-points, 1 k-point for the optics, 48 empty bands): 61 s on 4 vCPUs (Intel Xeon).", "Together these used 22 vCPU-minutes."]}}